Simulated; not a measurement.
{"formula": "NbCo4Al5", "space_group": "P4/mmm", "property": "plasma frequency and Fermi velocity", "method": {"name": "r²SCAN", "program": "The DFT code and BoltzTraP2 26.3.1", "known_error": "In our tests on 28 metals, its plasma frequencies missed the measured ones by 13% in the median and were mostly too high, most of all in the magnets Fe and FeSn, at 1.7 and 2.6 times the measured."}, "notes": ["BoltzTraP2 interpolated the bands from 2608 irreducible k-points. The sums over the Fermi surface are at 300 K, without spin–orbit coupling, averaged over magnetic domains. The plasma frequency is Drude's, unscreened. All electrons are taken to have one mean free path λ, which isn't calculated. Correlations that make electrons heavier are left out.", "These are the figures of the magnetic order that is given, and can change much with that order.", "The remaining notes are on the crystal's structure and ground state.", "r²SCAN puts the magnetic metals Cr, Fe and Co too low in energy beside many of their compounds, so one that has been made can seem unstable, most of all where that element is among its competing phases.", "r²SCAN can give a metal moments that are too large, or that the real one lacks, and can choose the wrong order."], "caution": "The crystal's structure or ground state is in some doubt; see the notes after the results.", "structure": {"cell": {"a": 2.842, "c": 15.365}, "sites": [["Nb", "1a", 0, 0, 0], ["Co", "2g", 0, 0, 0.2228], ["Co", "2g", 0, 0, 0.4079], ["Al", "1d", 0.5, 0.5, 0.5], ["Al", "2h", 0.5, 0.5, 0.1329], ["Al", "2h", 0.5, 0.5, 0.3159]], "relaxed_in": "r²SCAN", "starting_structure": "a calculated one from the Alexandria database"}, "values": {"plasma_frequency_eV": 3.53, "rms_fermi_velocity_1e5_m_per_s": 4.25, "resistivity_times_mean_free_path_1e-16_ohm_m2": 18.7, "lowest_plasma_frequency_eV": 3.28, "highest_plasma_frequency_eV": 3.65, "resistivity_times_mean_free_path_along_best_axis_1e-16_ohm_m2": 18.5, "resistivity_times_mean_free_path_along_worst_axis_1e-16_ohm_m2": 19.0}, "ground_state": {"method": "r²SCAN", "program": "dft", "energy_above_hull_meV_per_atom": 16, "magnetic_order": "antiferromagnetic"}, "notes_on_the_results": {"notes": ["The plasma frequency is 3.65 eV in the ab plane and 3.28 along c, with a root mean square of 3.53. On their own k-mesh, these sums have 0.33 states per eV and atom at the Fermi level.", "The resistivity times λ is 18.5 × 10⁻¹⁶ Ω m² in the ab plane and 19.0 along c, with a harmonic mean of 18.7.", "The remaining notes are on the crystal's structure and ground state.", "In its magnetic order, a distortion strains the crystal by up to 0.8%, which is averaged out in the structure that is given."]}, "run_times": {"this_property": ["r²SCAN single point with band energies, 17 runs (20 atoms, 392 k-points, spin-polarised): from 42 s (bands at 67 k-points) to 90 s (bands at 320 k-points) on 16 vCPUs (AMD EPYC), summing to 19 min.", "BoltzTraP2, band interpolation and Boltzmann transport, 5 runs (20 atoms): from 4 s (20 bands, 67 irreducible k-points) to 39 s (20 bands, 2,608 irreducible k-points) on 4 vCPUs (AMD EPYC), summing to 65 s.", "Together these used 5.2 vCPU-hours."]}}